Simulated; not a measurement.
{"formula": "MoRu3", "space_group": "Pmmn", "property": "Bader charges", "method": {"name": "r²SCAN, with Bader's analysis of the density", "program": "our DFT code", "known_error": "In our tests on over 100 crystals, our DFT code's and VASP's mean charges of an element differed by 0.01 e in the median, and by about 0.3 e at most, in perchlorates, where our DFT code's match a calculation with all the electrons."}, "notes": ["A Bader charge is not an oxidation state: in a salt it's usually smaller, and in an alloy it also counts how the atoms share the space.", "Our own script averages the atoms' charges, and gives any maximum of the density on a bond between two like atoms of a non-metal or metalloid to those atoms.", "Electrons between the atoms, as in an electride, count as an atom's unless the density has a maximum there."], "caution": "The crystal's structure or ground state is in some doubt; see the notes after the results.", "structure": {"origin_choice": 2, "cell": {"a": 4.322, "b": 5.464, "c": 4.737}, "sites": [["Mo", "2a", 0.25, 0.25, 0.1625], ["Ru", "2b", 0.25, 0.75, 0.1688], ["Ru", "4e", 0.25, 0.5008, 0.666]], "relaxed_in": "r²SCAN", "starting_structure": "a calculated one from the Alexandria database"}, "values": {"mean_charges_e": {"Mo": 0.81, "Ru": -0.27}, "mean_basin_volumes_Å3": {"Mo": 12.7, "Ru": 14.4}}, "ground_state": {"method": "r²SCAN", "program": "our DFT code", "energy_above_hull_meV_per_atom": 15, "magnetic_order": "none"}, "notes_on_the_results": {"notes": ["The remaining notes are on the crystal's structure and ground state.", "The crystal lies 15 meV per atom above another structure of this formula, one from the Materials Project in space group P6_3/mmc."]}, "run_times": {"this_property": ["Our DFT code, r²SCAN single point with Bader charges (8 atoms, 784 k-points): 25 s on 4 vCPUs (AMD EPYC)."]}}